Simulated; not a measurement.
{"formula": "CuV2S4", "space_group": "Fd-3m", "property": "relaxed structure and ground state", "method": {"name": "optB86b-vdW", "program": "VASP 6.6.1", "in_general": "The crystal is relaxed with density functional theory in VASP, a plane-wave PAW code, using optB86b-vdW, a nonlocal van der Waals functional, with spin. DFT starts from a learned potential's guess (PET-MAD or PET-OMat) where that lies near the starting structure, and from the starting structure too where the guess goes far. A few collinear magnetic orders are tried wherever a moment survives, and the relaxation keeps the starting symmetry unless such an order lowers it. All this is at 0 K, for perfectly ordered crystals, without zero-point energy, spin–orbit coupling or a Hubbard U. VASP gives the energies, forces and stresses, and our own optimiser moves the atoms and the cell, with the stress corrected for the finite cutoff.", "caveats": ["This functional's exchange is a GGA's, which makes a magnetic insulator's gap far too narrow, or closes it. In our test rev-vdW-DF2 gave NiCl₂ 1.0 eV, where HSE06 gave 4.2.", "The ground state's runs didn't search the filling of the open d or f shell, so a state of lower energy, perhaps with a gap, may have been missed."]}, "notes": ["This functional's exchange is a GGA's, which makes a magnetic insulator's gap far too narrow, or closes it. In our test rev-vdW-DF2 gave NiCl₂ 1.0 eV, where HSE06 gave 4.2."], "values": {"volume_Å3_per_atom": 16.66, "density_g_per_cm3": 4.18, "formation_energy_eV_per_atom": -0.846, "band_gap_eV": 0.0, "magnetic_order": "antiferromagnetic", "net_spin_moment_μB_per_formula_unit": 0.0, "largest_atomic_spin_moment_μB": 1.09}, "structure": {"origin_choice": 2, "cell": {"a": 9.772}, "sites": [["Cu", "8a", 0.125, 0.125, 0.125], ["V", "16d", 0.5, 0.5, 0.5], ["S", "32e", 0.2556, 0.2556, 0.2556]], "relaxed_in": "optB86b-vdW", "starting_structure": "a calculated one from the Materials Project", "before_relaxation": {"space_group": "Fd-3m", "origin_choice": 2, "cell": {"a": 9.872}, "sites": [["Cu", "8a", 0.125, 0.125, 0.125], ["V", "16d", 0.5, 0.5, 0.5], ["S", "32e", 0.2561, 0.2561, 0.2561]]}}, "notes_on_the_results": {"notes": ["Relaxed CuV₂S₄: space group Fd-3m, 14 atoms in the primitive cell, 16.66 Å³ per atom, 4.18 g/cm³", "Neighbours: Cu has 4 S at 2.21 Å [CuS₄ tetrahedron]. V has 6 S at 2.39 Å [VS₆ octahedron]. S has 1 Cu at 2.21 Å and 3 V at 2.39 Å. The shortest V–V distance is 3.45 Å.", "Formation energy: −0.846 eV per atom, from fcc Cu (space group Fm-3m), bcc V (space group Im-3m) and orthorhombic S₈ (space group Fddd).", "Magnetism: antiferromagnetic, with no net moment. Spins are opposed in 2/3 of the V–V pairs at 3.45 Å. The spins form alternating (100) layers, 2.4 Å apart. The moments within atomic spheres, whose radii are about 0.4 of each atom's shortest bond and so grow with it, are V ±1.09 μB.", "This is the lowest state found from 14 collinear starts. On the structure relaxed from parallel spins, rougher runs with fewer k-points give the states these energies in meV per V, by the share of V–V pairs that are opposed: this order (2/3 at 3.47 Å and 2/3 at 6.01 Å), −21; 2/3 at 3.47 Å and 1/3 at 6.01 Å, −16.9; half at 3.47 Å and half at 6.01 Å, −7.8; 1/3 at 3.47 Å and 2/3 at 6.01 Å, −0.7; parallel (1.3 μB on V), 0. With each relaxed and with the full k-points, this state lies 25 meV per V below parallel spins. The list leaves out the state without moments, which lies at +74.", "This order strains the crystal by up to 0.7%, which is averaged out in the structure above.", "Band gap (optB86b-vdW): none, so it is a metal. The density of states at the Fermi level, averaged over about 0.1 eV, is 0.68 per eV per atom."]}, "run_times": {"this_calculation": ["VASP, optB86b-vdW single point, 18 runs (14 atoms): from 57 s (5×5×5 k-mesh, light settings) to 3.9 min (200 k-points, spin-polarised) on 16 vCPUs, summing to 45 min.", "VASP, optB86b-vdW single point, 2 runs (28 atoms, 64 k-points, spin-polarised, light settings): 3.4 to 5.3 min each on 32 vCPUs (AMD EPYC).", "The learned potential PET-OMat, finite-difference Hessian to precondition DFT's relaxation, 2 runs (14 atoms): 11 to 14 s each on 4 vCPUs (Intel Xeon).", "VASP, optB86b-vdW relaxation, 2 runs (14 atoms, 5×5×5 k-mesh, spin-polarised, 3 steps): 6.1 to 12 min each on 16 vCPUs.", "VASP, optB86b-vdW single point with band energies (14 atoms, 200 k-points, bands at 95 k-points, spin-polarised): 10 min on 16 vCPUs (Intel Xeon).", "Together these used 24 vCPU-hours."]}}